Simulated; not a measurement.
{"formula": "PdAgAu", "space_group": "C2/m", "property": "plasma frequency and Fermi velocity", "method": {"name": "r²SCAN", "program": "The DFT code and BoltzTraP2 26.3.1", "known_error": "In our tests on 28 metals, its plasma frequencies missed the measured ones by 13% in the median and were mostly too high, most of all in the magnets Fe and FeSn, at 1.7 and 2.6 times the measured."}, "notes": ["BoltzTraP2 interpolated the bands from 614 irreducible k-points. The sums over the Fermi surface are at 300 K, without spin–orbit coupling. The plasma frequency is Drude's, unscreened. All electrons are taken to have one mean free path λ, which isn't calculated. Correlations that make electrons heavier are left out."], "caution": "The crystal's structure or ground state is in some doubt; see the notes after the results.", "structure": {"cell": {"a": 10.558, "b": 2.852, "c": 6.863, "beta": 106.5}, "sites": [["Pd", "4i", 0.1943, 0, 0.1354], ["Ag", "4i", 0.1413, 0, 0.5308], ["Au", "4i", 0.4727, 0, 0.1935]], "relaxed_in": "r²SCAN", "starting_structure": "a calculated one from the Alexandria database"}, "values": {"plasma_frequency_eV": 6.08, "rms_fermi_velocity_1e5_m_per_s": 8.72, "resistivity_times_mean_free_path_1e-16_ohm_m2": 12.0, "lowest_plasma_frequency_eV": 5.22, "highest_plasma_frequency_eV": 6.81, "resistivity_times_mean_free_path_along_best_axis_1e-16_ohm_m2": 9.11, "resistivity_times_mean_free_path_along_worst_axis_1e-16_ohm_m2": 16.2}, "ground_state": {"method": "r²SCAN", "program": "dft", "energy_above_hull_meV_per_atom": 25, "magnetic_order": "none"}, "notes_on_the_results": {"notes": ["The plasma frequency is 6.81 eV along b, 6.10 at 15° from the normal to the bc plane and 5.22 at 15° from c, with a root mean square of 6.08. On their own k-mesh, these sums have 0.31 states per eV and atom at the Fermi level.", "The resistivity times λ is 9.11 × 10⁻¹⁶ Ω m² along b, 12.7 at 7° from the normal to the bc plane and 16.2 at 7° from c, with a harmonic mean of 12.0.", "The remaining notes are on the crystal's structure and ground state.", "Another structure of this formula, one built by analogy with a form of LiPdAu, in space group C2, lies 25 meV per atom below the crystal."]}, "run_times": {"this_property": ["r²SCAN single point with band energies (6 atoms, 480 k-points, bands at 209 k-points): 28 s on 4 vCPUs (AMD EPYC).", "r²SCAN single point with band energies, 2 runs (6 atoms, 480 k-points): 10 s (bands at 614 k-points) and 12 s (bands at 320 k-points) on 16 vCPUs (AMD EPYC).", "BoltzTraP2, band interpolation and Boltzmann transport, 2 runs (6 atoms, 6 bands): 15 s (614 irreducible k-points) and 16 s (209 irreducible k-points) on 4 vCPUs (Intel Xeon).", "Together these used 9.8 vCPU-minutes."]}}